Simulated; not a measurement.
{"formula": "SrFe12O19", "space_group": "P6_3/mmc", "property": "infrared spectrum", "method": {"name": "r²SCAN+U (U = 2.5 eV on Fe), from the harmonic vibrations at Γ and the Born charges, with those charges from Berry phases, and with the electronic permittivity in HSE06", "program": "dft", "known_error": "In our tests of r²SCAN on 200 measured infrared and Raman lines of 41 crystals, half of the frequencies were within 1.6% and nine in ten within 7%, soft ones worst, but no intensity was compared with a measurement; none of those tests was on a magnet."}, "notes": ["By symmetry, the optical modes are 11A1g + 14E1g + 17E2g, seen in Raman spectra alone; 13A2u + 17E1u, seen in infrared spectra alone; and 3A1u + 4A2g + 13B1g + 4B1u + 3B2g + 12B2u + 15E2u, seen in neither.", "Only a few kinds of bond are examined in naming a mode's motion, so it may also stretch others.", "The lines are at their harmonic, transverse frequencies. Stability away from Γ wasn't calculated. Intensities are areas, averaged over directions and for a mole of the formula as it's written. A relative one has the largest as 100, and is null where symmetry forbids the line. Brackets give the direction of the field that is absorbed. Only the main shares of the kinetic energy are given.", "The remaining notes are on the crystal's structure and ground state.", "In our tests on oxides, the gap in r²SCAN with a U missed measured ones by 0.5 eV on average, and was about as often too wide as too narrow.", "r²SCAN+U can choose the wrong magnetic order, or give one to a crystal that really has none."], "caution": "Some of these results are doubtful; see the notes after them.", "values": {"infrared_active_lines": 30, "strongest_line_cm-1": 428, "its_intensity_km_per_mol": 5701, "total_intensity_km_per_mol": 31134, "highest_polar_longitudinal_frequency_cm-1": 716, "lines": [{"frequency_cm-1": 49, "symmetry": "E2u", "relative_intensity": null, "raman_active": false, "kinetic_energy": "Fe 70%, O 30%"}, {"frequency_cm-1": 51, "symmetry": "E2g", "relative_intensity": null, "raman_active": true, "kinetic_energy": "Sr 53%, Fe 35%"}, {"frequency_cm-1": 59, "symmetry": "A2u (∥ c)", "relative_intensity": 3, "raman_active": false, "kinetic_energy": "Fe 76%, Sr 23%"}, {"frequency_cm-1": 64, "symmetry": "E1u (⊥ c)", "relative_intensity": 5, "raman_active": false, "kinetic_energy": "Sr 86%"}, {"frequency_cm-1": 65, "symmetry": "B1g", "relative_intensity": null, "raman_active": false, "kinetic_energy": "Fe 64%, Sr 35%"}, {"frequency_cm-1": 73, "symmetry": "E2g", "relative_intensity": null, "raman_active": true, "kinetic_energy": "Sr 42%, Fe 36%, O 22%"}, {"frequency_cm-1": 86, "symmetry": "A2g", "relative_intensity": null, "raman_active": false, "kinetic_energy": "O 74%, Fe 26%"}, {"frequency_cm-1": 86, "symmetry": "B1u", "relative_intensity": null, "raman_active": false, "kinetic_energy": "O 74%, Fe 26%"}, {"frequency_cm-1": 87, "symmetry": "E1g", "relative_intensity": null, "raman_active": true, "kinetic_energy": "Fe 72%, O 28%"}, {"frequency_cm-1": 97, "symmetry": "B2u", "relative_intensity": null, "raman_active": false, "kinetic_energy": "Fe 70%, O 30%"}, {"frequency_cm-1": 104, "symmetry": "B1g", "relative_intensity": null, "raman_active": false, "kinetic_energy": "Sr 47%, Fe 38%"}, {"frequency_cm-1": 111, "symmetry": "A2u (∥ c)", "relative_intensity": 8, "raman_active": false, "kinetic_energy": "Sr 66%, Fe 26%"}, {"frequency_cm-1": 119, "symmetry": "E1u (⊥ c)", "relative_intensity": 0, "raman_active": false, "kinetic_energy": "Fe 74%, O 26%"}, {"frequency_cm-1": 129, "symmetry": "B2g", "relative_intensity": null, "raman_active": false, "kinetic_energy": "Fe 90%"}, {"frequency_cm-1": 129, "symmetry": "A1u", "relative_intensity": null, "raman_active": false, "kinetic_energy": "Fe 90%"}, {"frequency_cm-1": 135, "symmetry": "E2u", "relative_intensity": null, "raman_active": false, "kinetic_energy": "Fe 85%"}, {"frequency_cm-1": 142, "symmetry": "B1g", "relative_intensity": null, "raman_active": false, "kinetic_energy": "Fe 73%"}, {"frequency_cm-1": 144, "symmetry": "A2g", "relative_intensity": null, "raman_active": false, "kinetic_energy": "Fe 64%, O 36%"}, {"frequency_cm-1": 144, "symmetry": "B1u", "relative_intensity": null, "raman_active": false, "kinetic_energy": "Fe 64%, O 36%"}, {"frequency_cm-1": 151, "symmetry": "E2g", "relative_intensity": null, "raman_active": true, "kinetic_energy": "Fe 57%, O 43%"}, {"frequency_cm-1": 161, "symmetry": "E2u", "relative_intensity": null, "raman_active": false, "kinetic_energy": "Fe 75%, O 25%"}, {"frequency_cm-1": 163, "symmetry": "E1u (⊥ c)", "relative_intensity": 1, "raman_active": false, "kinetic_energy": "Fe 64%, O 35%"}, {"frequency_cm-1": 167, "symmetry": "E1u (⊥ c)", "relative_intensity": 0, "raman_active": false, "kinetic_energy": "Fe 77%, O 21%"}, {"frequency_cm-1": 169, "symmetry": "E1g", "relative_intensity": null, "raman_active": true, "kinetic_energy": "Fe 81%, O 19%"}, {"frequency_cm-1": 174, "symmetry": "E2g", "relative_intensity": null, "raman_active": true, "kinetic_energy": "Fe 82%, O 16%"}, {"frequency_cm-1": 186, "symmetry": "A1g", "relative_intensity": null, "raman_active": true, "kinetic_energy": "Fe 76%, O 24%"}, {"frequency_cm-1": 186, "symmetry": "E2u", "relative_intensity": null, "raman_active": false, "kinetic_energy": "Fe 92%"}, {"frequency_cm-1": 187, "symmetry": "E1g", "relative_intensity": null, "raman_active": true, "kinetic_energy": "Fe 93%"}, {"frequency_cm-1": 198, "symmetry": "A2u (∥ c)", "relative_intensity": 6, "raman_active": false, "kinetic_energy": "Fe 83%, O 16%"}, {"frequency_cm-1": 206, "symmetry": "B1g", "relative_intensity": null, "raman_active": false, "kinetic_energy": "Fe 85%"}, {"frequency_cm-1": 208, "symmetry": "E2g", "relative_intensity": null, "raman_active": true, "kinetic_energy": "O 62%, Fe 38%"}, {"frequency_cm-1": 210, "symmetry": "E2g", "relative_intensity": null, "raman_active": true, "kinetic_energy": "Fe 80%, O 20%"}, {"frequency_cm-1": 211, "symmetry": "E1g", "relative_intensity": null, "raman_active": true, "kinetic_energy": "Fe 74%, O 26%"}, {"frequency_cm-1": 212, "symmetry": "E1u (⊥ c)", "relative_intensity": 4, "raman_active": false, "kinetic_energy": "O 55%, Fe 44%"}, {"frequency_cm-1": 213, "symmetry": "B2u", "relative_intensity": null, "raman_active": false, "kinetic_energy": "Fe 87%"}, {"frequency_cm-1": 214, "symmetry": "A2u (∥ c)", "relative_intensity": 2, "raman_active": false, "kinetic_energy": "Fe 83%, O 17%"}, {"frequency_cm-1": 219, "symmetry": "A1g", "relative_intensity": null, "raman_active": true, "kinetic_energy": "Fe 79%, O 21%"}, {"frequency_cm-1": 235, "symmetry": "E2u", "relative_intensity": null, "raman_active": false, "kinetic_energy": "O 54%, Fe 46%"}, {"frequency_cm-1": 236, "symmetry": "E1g", "relative_intensity": null, "raman_active": true, "kinetic_energy": "O 68%, Fe 32%"}, {"frequency_cm-1": 237, "symmetry": "E1u (⊥ c)", "relative_intensity": 3, "raman_active": false, "kinetic_energy": "Fe 82%, O 18%"}, {"frequency_cm-1": 258, "symmetry": "B1g", "relative_intensity": null, "raman_active": false, "kinetic_energy": "Fe 75%, O 23%"}, {"frequency_cm-1": 264, "symmetry": "E2g", "relative_intensity": null, "raman_active": true, "kinetic_energy": "Fe 72%, O 28%"}, {"frequency_cm-1": 271, "symmetry": "E2u", "relative_intensity": null, "raman_active": false, "kinetic_energy": "Fe 74%, O 26%"}, {"frequency_cm-1": 276, "symmetry": "B2g", "relative_intensity": null, "raman_active": false, "kinetic_energy": "O 100%"}, {"frequency_cm-1": 276, "symmetry": "A2g", "relative_intensity": null, "raman_active": false, "kinetic_energy": "O 100%"}, {"frequency_cm-1": 283, "symmetry": "E1u (⊥ c)", "relative_intensity": 71, "raman_active": false, "kinetic_energy": "O 83%, Fe 16%"}, {"frequency_cm-1": 285, "symmetry": "E2u", "relative_intensity": null, "raman_active": false, "kinetic_energy": "O 84%, Fe 16%"}, {"frequency_cm-1": 285, "symmetry": "E1g", "relative_intensity": null, "raman_active": true, "kinetic_energy": "O 90%", "motion": "stretches Fe–O"}, {"frequency_cm-1": 285, "symmetry": "E2g", "relative_intensity": null, "raman_active": true, "kinetic_energy": "O 91%", "motion": "stretches Fe–O"}, {"frequency_cm-1": 295, "symmetry": "A2u (∥ c)", "relative_intensity": 46, "raman_active": false, "kinetic_energy": "Fe 52%, O 48%"}, {"frequency_cm-1": 299, "symmetry": "E1u (⊥ c)", "relative_intensity": 26, "raman_active": false, "kinetic_energy": "Fe 76%, O 23%"}, {"frequency_cm-1": 302, "symmetry": "B2u", "relative_intensity": null, "raman_active": false, "kinetic_energy": "Fe 78%, O 22%"}, {"frequency_cm-1": 313, "symmetry": "E2g", "relative_intensity": null, "raman_active": true, "kinetic_energy": "O 64%, Fe 34%"}, {"frequency_cm-1": 316, "symmetry": "A1u", "relative_intensity": null, "raman_active": false, "kinetic_energy": "O 100%"}, {"frequency_cm-1": 316, "symmetry": "B1u", "relative_intensity": null, "raman_active": false, "kinetic_energy": "O 100%"}, {"frequency_cm-1": 318, "symmetry": "E1u (⊥ c)", "relative_intensity": 36, "raman_active": false, "kinetic_energy": "O 68%, Fe 30%"}, {"frequency_cm-1": 318, "symmetry": "A1g", "relative_intensity": null, "raman_active": true, "kinetic_energy": "Fe 67%, O 33%"}, {"frequency_cm-1": 323, "symmetry": "B1g", "relative_intensity": null, "raman_active": false, "kinetic_energy": "O 63%, Fe 37%"}, {"frequency_cm-1": 325, "symmetry": "E1g", "relative_intensity": null, "raman_active": true, "kinetic_energy": "Fe 76%, O 24%"}, {"frequency_cm-1": 334, "symmetry": "B2u", "relative_intensity": null, "raman_active": false, "kinetic_energy": "Fe 87%"}, {"frequency_cm-1": 335, "symmetry": "A2u (∥ c)", "relative_intensity": 8, "raman_active": false, "kinetic_energy": "Fe 60%, O 40%"}, {"frequency_cm-1": 344, "symmetry": "A1g", "relative_intensity": null, "raman_active": true, "kinetic_energy": "Fe 72%, O 28%"}, {"frequency_cm-1": 345, "symmetry": "E2g", "relative_intensity": null, "raman_active": true, "kinetic_energy": "Fe 75%, O 24%"}, {"frequency_cm-1": 353, "symmetry": "B2u", "relative_intensity": null, "raman_active": false, "kinetic_energy": "O 55%, Fe 45%"}, {"frequency_cm-1": 354, "symmetry": "E2u", "relative_intensity": null, "raman_active": false, "kinetic_energy": "Fe 85%, O 15%"}, {"frequency_cm-1": 358, "symmetry": "A2u (∥ c)", "relative_intensity": 37, "raman_active": false, "kinetic_energy": "O 59%, Fe 41%"}, {"frequency_cm-1": 360, "symmetry": "E2u", "relative_intensity": null, "raman_active": false, "kinetic_energy": "O 96%"}, {"frequency_cm-1": 361, "symmetry": "E1g", "relative_intensity": null, "raman_active": true, "kinetic_energy": "O 97%"}, {"frequency_cm-1": 363, "symmetry": "E1u (⊥ c)", "relative_intensity": 7, "raman_active": false, "kinetic_energy": "Fe 88%"}, {"frequency_cm-1": 382, "symmetry": "E2g", "relative_intensity": null, "raman_active": true, "kinetic_energy": "O 91%"}, {"frequency_cm-1": 387, "symmetry": "E1g", "relative_intensity": null, "raman_active": true, "kinetic_energy": "O 92%"}, {"frequency_cm-1": 392, "symmetry": "E1u (⊥ c)", "relative_intensity": 2, "raman_active": false, "kinetic_energy": "O 90%", "motion": "stretches Fe–O"}, {"frequency_cm-1": 399, "symmetry": "E2u", "relative_intensity": null, "raman_active": false, "kinetic_energy": "O 91%", "motion": "stretches Fe–O"}, {"frequency_cm-1": 403, "symmetry": "B1g", "relative_intensity": null, "raman_active": false, "kinetic_energy": "O 50%, Fe 49%"}, {"frequency_cm-1": 409, "symmetry": "A1g", "relative_intensity": null, "raman_active": true, "kinetic_energy": "O 57%, Fe 43%"}, {"frequency_cm-1": 412, "symmetry": "B2u", "relative_intensity": null, "raman_active": false, "kinetic_energy": "Fe 52%, O 48%"}, {"frequency_cm-1": 426, "symmetry": "A2u (∥ c)", "relative_intensity": 14, "raman_active": false, "kinetic_energy": "Fe 55%, O 44%"}, {"frequency_cm-1": 427, "symmetry": "E2u", "relative_intensity": null, "raman_active": false, "kinetic_energy": "O 87%", "motion": "stretches Fe–O"}, {"frequency_cm-1": 428, "symmetry": "E1u (⊥ c)", "relative_intensity": 100, "raman_active": false, "kinetic_energy": "O 87%", "motion": "stretches Fe–O"}, {"frequency_cm-1": 428, "symmetry": "E1g", "relative_intensity": null, "raman_active": true, "kinetic_energy": "O 87%", "motion": "stretches Fe–O"}, {"frequency_cm-1": 429, "symmetry": "E2g", "relative_intensity": null, "raman_active": true, "kinetic_energy": "O 86%", "motion": "stretches Fe–O"}, {"frequency_cm-1": 450, "symmetry": "E2g", "relative_intensity": null, "raman_active": true, "kinetic_energy": "O 86%"}, {"frequency_cm-1": 450, "symmetry": "E1g", "relative_intensity": null, "raman_active": true, "kinetic_energy": "O 87%"}, {"frequency_cm-1": 452, "symmetry": "B2g", "relative_intensity": null, "raman_active": false, "kinetic_energy": "O 90%", "motion": "stretches Fe–O"}, {"frequency_cm-1": 452, "symmetry": "A1u", "relative_intensity": null, "raman_active": false, "kinetic_energy": "O 90%", "motion": "stretches Fe–O"}, {"frequency_cm-1": 452, "symmetry": "E2u", "relative_intensity": null, "raman_active": false, "kinetic_energy": "O 93%"}, {"frequency_cm-1": 452, "symmetry": "E1u (⊥ c)", "relative_intensity": 2, "raman_active": false, "kinetic_energy": "O 93%"}, {"frequency_cm-1": 453, "symmetry": "A2g", "relative_intensity": null, "raman_active": false, "kinetic_energy": "O 90%", "motion": "stretches Fe–O"}, {"frequency_cm-1": 453, "symmetry": "B1u", "relative_intensity": null, "raman_active": false, "kinetic_energy": "O 90%", "motion": "stretches Fe–O"}, {"frequency_cm-1": 457, "symmetry": "B2u", "relative_intensity": null, "raman_active": false, "kinetic_energy": "O 66%, Fe 34%", "motion": "stretches Fe–O"}, {"frequency_cm-1": 468, "symmetry": "A2u (∥ c)", "relative_intensity": 4, "raman_active": false, "kinetic_energy": "O 78%, Fe 22%", "motion": "stretches Fe–O"}, {"frequency_cm-1": 470, "symmetry": "A1g", "relative_intensity": null, "raman_active": true, "kinetic_energy": "O 66%, Fe 34%", "motion": "stretches Fe–O"}, {"frequency_cm-1": 477, "symmetry": "B1g", "relative_intensity": null, "raman_active": false, "kinetic_energy": "O 67%, Fe 33%", "motion": "stretches Fe–O"}, {"frequency_cm-1": 490, "symmetry": "B2u", "relative_intensity": null, "raman_active": false, "kinetic_energy": "O 84%, Fe 16%", "motion": "stretches Fe–O"}, {"frequency_cm-1": 497, "symmetry": "A2u (∥ c)", "relative_intensity": 0, "raman_active": false, "kinetic_energy": "O 82%, Fe 18%", "motion": "stretches Fe–O"}, {"frequency_cm-1": 507, "symmetry": "B1g", "relative_intensity": null, "raman_active": false, "kinetic_energy": "O 89%", "motion": "stretches Fe–O"}, {"frequency_cm-1": 507, "symmetry": "A1g", "relative_intensity": null, "raman_active": true, "kinetic_energy": "O 93%", "motion": "stretches Fe–O"}, {"frequency_cm-1": 515, "symmetry": "B1g", "relative_intensity": null, "raman_active": false, "kinetic_energy": "O 85%", "motion": "stretches Fe–O"}, {"frequency_cm-1": 534, "symmetry": "E1g", "relative_intensity": null, "raman_active": true, "kinetic_energy": "O 91%", "motion": "stretches Fe–O"}, {"frequency_cm-1": 535, "symmetry": "E2g", "relative_intensity": null, "raman_active": true, "kinetic_energy": "O 90%", "motion": "stretches Fe–O"}, {"frequency_cm-1": 535, "symmetry": "E2u", "relative_intensity": null, "raman_active": false, "kinetic_energy": "O 90%", "motion": "stretches Fe–O"}, {"frequency_cm-1": 536, "symmetry": "E1u (⊥ c)", "relative_intensity": 13, "raman_active": false, "kinetic_energy": "O 89%", "motion": "stretches Fe–O"}, {"frequency_cm-1": 549, "symmetry": "E1u (⊥ c)", "relative_intensity": 52, "raman_active": false, "kinetic_energy": "O 87%", "motion": "stretches Fe–O"}, {"frequency_cm-1": 550, "symmetry": "E2u", "relative_intensity": null, "raman_active": false, "kinetic_energy": "O 88%", "motion": "stretches Fe–O"}, {"frequency_cm-1": 550, "symmetry": "E2g", "relative_intensity": null, "raman_active": true, "kinetic_energy": "O 87%", "motion": "stretches Fe–O"}, {"frequency_cm-1": 552, "symmetry": "E1g", "relative_intensity": null, "raman_active": true, "kinetic_energy": "O 88%", "motion": "stretches Fe–O"}, {"frequency_cm-1": 586, "symmetry": "E1u (⊥ c)", "relative_intensity": 66, "raman_active": false, "kinetic_energy": "O 83%, Fe 17%", "motion": "stretches Fe–O"}, {"frequency_cm-1": 587, "symmetry": "E2g", "relative_intensity": null, "raman_active": true, "kinetic_energy": "O 82%, Fe 18%", "motion": "stretches Fe–O"}, {"frequency_cm-1": 602, "symmetry": "A2u (∥ c)", "relative_intensity": 25, "raman_active": false, "kinetic_energy": "O 85%", "motion": "stretches Fe–O"}, {"frequency_cm-1": 609, "symmetry": "E1u (⊥ c)", "relative_intensity": 4, "raman_active": false, "kinetic_energy": "O 94%", "motion": "stretches Fe–O"}, {"frequency_cm-1": 610, "symmetry": "E2g", "relative_intensity": null, "raman_active": true, "kinetic_energy": "O 95%", "motion": "stretches Fe–O"}, {"frequency_cm-1": 611, "symmetry": "E2u", "relative_intensity": null, "raman_active": false, "kinetic_energy": "O 96%", "motion": "stretches Fe–O"}, {"frequency_cm-1": 613, "symmetry": "E1g", "relative_intensity": null, "raman_active": true, "kinetic_energy": "O 96%", "motion": "stretches Fe–O"}, {"frequency_cm-1": 613, "symmetry": "A1g", "relative_intensity": null, "raman_active": true, "kinetic_energy": "O 88%", "motion": "stretches Fe–O"}, {"frequency_cm-1": 614, "symmetry": "B1g", "relative_intensity": null, "raman_active": false, "kinetic_energy": "O 88%", "motion": "stretches Fe–O"}, {"frequency_cm-1": 663, "symmetry": "B2u", "relative_intensity": null, "raman_active": false, "kinetic_energy": "O 83%, Fe 17%", "motion": "stretches Fe–O"}, {"frequency_cm-1": 669, "symmetry": "A2u (∥ c)", "relative_intensity": 0, "raman_active": false, "kinetic_energy": "O 98%", "motion": "stretches Fe–O"}, {"frequency_cm-1": 670, "symmetry": "B2u", "relative_intensity": null, "raman_active": false, "kinetic_energy": "O 94%", "motion": "stretches Fe–O"}, {"frequency_cm-1": 685, "symmetry": "A1g", "relative_intensity": null, "raman_active": true, "kinetic_energy": "O 93%", "motion": "stretches Fe–O"}, {"frequency_cm-1": 687, "symmetry": "B1g", "relative_intensity": null, "raman_active": false, "kinetic_energy": "O 95%", "motion": "stretches Fe–O"}, {"frequency_cm-1": 693, "symmetry": "B2u", "relative_intensity": null, "raman_active": false, "kinetic_energy": "O 92%", "motion": "stretches Fe–O"}, {"frequency_cm-1": 693, "symmetry": "A2u (∥ c)", "relative_intensity": 0, "raman_active": false, "kinetic_energy": "O 93%", "motion": "stretches Fe–O"}, {"frequency_cm-1": 694, "symmetry": "A1g", "relative_intensity": null, "raman_active": true, "kinetic_energy": "O 97%", "motion": "stretches Fe–O"}, {"frequency_cm-1": 696, "symmetry": "B1g", "relative_intensity": null, "raman_active": false, "kinetic_energy": "O 96%", "motion": "stretches Fe–O"}, {"frequency_cm-1": 730, "symmetry": "A1g", "relative_intensity": null, "raman_active": true, "kinetic_energy": "O 99%", "motion": "stretches Fe–O"}, {"frequency_cm-1": 730, "symmetry": "B2u", "relative_intensity": null, "raman_active": false, "kinetic_energy": "O 99%", "motion": "stretches Fe–O"}]}, "structure": {"cell": {"a": 5.901, "c": 23.041}, "sites": [["Sr", "2c", "1/3", "2/3", 0.25], ["Fe", "2a", 0, 0, 0], ["Fe", "2b", 0, 0, 0.25], ["Fe", "4f", "1/3", "2/3", 0.5272], ["Fe", "4f", "1/3", "2/3", 0.6909], ["Fe", "12k", 0.1688, 0.3376, 0.1092], ["O", "4e", 0, 0, 0.1521], ["O", "4f", "1/3", "2/3", 0.0553], ["O", "6h", 0.8181, 0.6362, 0.25], ["O", "12k", 0.1569, 0.3138, 0.5526], ["O", "12k", 0.4957, 0.9914, 0.1514]], "relaxed_in": "r²SCAN+U (U = 2.5 eV on Fe)", "starting_structure": "a measured one from the Crystallography Open Database"}, "ground_state": {"method": "r²SCAN+U", "program": "dft", "energy_above_hull_meV_per_atom": 1, "magnetic_order": "ferrimagnetic"}, "notes_on_the_results": {"notes": ["The field's k-mesh was a little too coarse. So HSE06's response is corrected by half of the change that PBEsol+U shows from that mesh to a converged one, since HSE06's electronic permittivity changed by about that share in our tests. Uncorrected, the mean electronic permittivity is 5.51. In our tests HSE06's electronic permittivity was 5% below the measured one in MnO, and 7 to 25% below PBEsol+U's in four oxides.", "The Born charges, as means over directions and each element's atoms, are 2.67 for Sr, 3.64 for Fe and −2.44 for O. A line's dipole needn't follow from the mean Born charges, since their principal values run from 2.75 to 4.60 for Fe and from −3.99 to −1.49 for O."]}, "run_times": {"this_property": ["r²SCAN+U finite-difference Γ-point phonons with their ground state (64 atoms, 50 k-points, spin-polarised): 86 min on 16 vCPUs (AMD EPYC).", "r²SCAN+U single point with Berry-phase polarisation, 29 runs (64 atoms, 50 k-points, spin-polarised): 3.0 to 35 min each on 32 vCPUs, summing to 4.6 h.", "HSE06 single point (64 atoms, 9 k-points, spin-polarised): 3.0 min on 16 vCPUs (Intel Xeon).", "HSE06 DFPT permittivity and Born charges with their ground state (64 atoms, 9 k-points, spin-polarised): 31 min on 32 vCPUs (AMD EPYC).", "PBEsol+U single point (64 atoms, 16 k-points, spin-polarised): 29 s on 4 vCPUs (AMD EPYC).", "PBEsol+U single point (64 atoms, 98 k-points, spin-polarised): 62 s on 16 vCPUs (Intel Xeon).", "PBEsol+U single point with band energies, 3 runs (64 atoms, 98 k-points, spin-polarised): from 49 s (bands at 13 k-points) to 2.5 min (bands at 10 k-points) on 16 vCPUs, summing to 4.7 min.", "PBEsol+U DFPT permittivity and Born charges with their ground state (64 atoms, 9 k-points, spin-polarised): 7.7 min on 16 vCPUs (AMD EPYC).", "PBEsol+U DFPT permittivity and Born charges with their ground state (64 atoms, 50 k-points, 72-point k-mesh for the field's response in a reduced basis, spin-polarised): 13 min on 32 vCPUs (AMD EPYC).", "Together these used 198 vCPU-hours."]}}